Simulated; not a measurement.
{"formula": "Sr2GaNbO6", "space_group": "I4/m", "property": "refractive index and optical absorption", "method": {"name": "r²SCAN by independent particles, moved to HSE06's gap, without excitons, local fields, phonons or spin–orbit coupling", "program": "dft", "known_error": "In our tests on 54 crystals with direct gaps over 1.2 eV, it missed the refractive index measured below the gap by 3% on average, while Abbe numbers were about a quarter too high, and absorption near the edge was often only half the measured."}, "notes": ["The onsets share the error of HSE06's gap. In our tests on 35 oxides of early transition metals to which it gave over 4 eV, HSE06's gap was always wider than the measured one, mostly an edge of absorption, by 1.0 eV on average.", "The remaining notes are on the crystal's structure and ground state.", "In a wide-gap oxide of Ti, V, Nb, Ta, Mo or W, the gap in r²SCAN is typically 0 to 15% below the measured edge of absorption, by our tests."], "values": {"refractive_index_at_long_wavelengths": 2.05, "electronic_permittivity": 4.21, "refractive_index_at_589_nm": 2.1, "birefringence_at_long_wavelengths": 0.006, "birefringence_at_589_nm": 0.006, "abbe_number": 32, "onset_of_direct_absorption_at_1_per_μm_eV": 5.1, "onset_above_band_gap_eV": 0.14, "onset_of_direct_absorption_at_10_per_μm_eV": 5.52, "direct_absorption_at_589_nm_per_μm": 0, "efficiency_of_an_ideal_solar_cell_0.5_μm_thick_by_direct_absorption_percent": 0.0}, "structure": {"cell": {"a": 5.562, "c": 7.928}, "sites": [["Sr", "4d", 0, 0.5, 0.25], ["Ga", "2a", 0, 0, 0], ["Nb", "2b", 0, 0, 0.5], ["O", "4e", 0, 0, 0.2501], ["O", "8h", 0.2219, 0.2778, 0]], "relaxed_in": "r²SCAN", "starting_structure": "a calculated one from the Materials Cloud three-dimensional crystals database, as copied in the data set Massive Atomic Diversity"}, "ground_state": {"method": "r²SCAN", "program": "dft", "energy_above_hull_meV_per_atom": 0, "magnetic_order": "none"}, "notes_on_the_results": {"notes": ["Every transition is moved up by 1.06 eV, which makes the least direct gap 4.96 eV, as in HSE06. That is also its band gap.", "The transition across r²SCAN's least direct gap, at Γ, is forbidden or nearly so: its Kane energy 2|p|²/m is under 0.01 eV. The first transition at that point whose mean Kane energy is 1 eV or more lies 0.57 eV higher.", "The polarisations' onsets lie close together: their spread, from where one reaches 1 per μm to where all do, is 0.05 eV.", "Up to 12 eV, the mean ε₂, smoothed, has peaks of 6.9 at 5.9 eV and 5.1 at 10.0 eV."]}, "run_times": {"this_property": ["HSE06 single point with band energies (10 atoms, 4×4×4 k-mesh, bands at 4 k-points): 36 s on 16 vCPUs (Intel Xeon).", "r²SCAN single point with independent-particle optics, 2 runs (10 atoms, 5×5×5 k-mesh): 10 s (1 k-point for the optics, 33 empty bands) and 2.0 min (44 empty bands) on 4 vCPUs (Intel Xeon).", "Together these used 18 vCPU-minutes."]}}